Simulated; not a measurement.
{"material": "amorphous Hf₇₉Ba₁₂Al₉ oxide", "nominal_atomic_percent": {"Al": 3.17, "Ba": 4.23, "Hf": 27.87, "O": 64.73}, "how_its_cells_were_made": "The learned potential PET-MAD-S 1.6 cooled 6 melts of about 100 atoms (starting temperature 4400 to 4500 K) at 97 to 99 K/ps, with its pressure corrected to DFT's, to 45% of their starting temperature, and then to 300 K in a few ps. VASP, in r²SCAN+rVV10 without spin, then relaxed each glass's atoms and volume at 0 K. Springs kept the hot anions from pairing. So fast a quench leaves more disorder than a real glass has, and the composition may really crystallise or unmix.", "cell": "Number 3 of 6. One cell's values scatter about the glass's.", "atoms_in_the_cell": {"Al": 4, "Ba": 4, "Hf": 28, "O": 66}, "structure": {"method": "A learned potential's quench, last relaxed in r²SCAN+rVV10 by our DFT code.", "cubic_cell_side_angstrom": 10.988, "positions_angstrom": {"Al": [[4.27, 0.87, 1.87], [4.83, 4.18, 4.15], [7.78, 6.53, 8.14], [4.13, 2.66, 8.08]], "Ba": [[5.14, 8.02, 10.48], [1.79, 8.21, 5.83], [8.87, 3.02, 2.46], [5.63, 4.37, 0.26]], "Hf": [[1.71, 3.79, 6.27], [4.16, 10.78, 7.44], [8.52, 7.12, 0.43], [8.84, 8.44, 5.39], [2.29, 2.47, 10.75], [1.96, 10.01, 0.46], [7.35, 10.13, 7.78], [0.61, 10.88, 8.36], [3.45, 6.82, 2.39], [6.87, 5.96, 3.26], [9.31, 1.16, 5.71], [10.18, 4.41, 9.39], [4.43, 5.76, 6.75], [2.44, 0.8, 4.1], [5.31, 8.49, 4.88], [5.63, 0.96, 4.91], [9.49, 4.88, 6.28], [10.65, 7.82, 8.93], [10.49, 6.34, 3.62], [8.34, 1.89, 9.45], [7.32, 10.49, 2.52], [2.69, 5.46, 9.4], [6.89, 3.19, 6.87], [0.81, 6.4, 0.81], [1.65, 4.11, 3.06], [9.42, 10.24, 0.01], [5.45, 0.52, 10.29], [10.62, 10.18, 3.28]], "O": [[0.48, 9.41, 10.03], [4.33, 1.67, 3.46], [8.73, 5.38, 3.97], [1.25, 10.29, 4.41], [5.22, 4.05, 7.64], [9.92, 6.75, 5.74], [10.11, 6.07, 10.6], [9.54, 6.12, 8.18], [1.74, 2.76, 1.63], [1.52, 6.34, 3.01], [7.43, 5.32, 6.85], [8.59, 3.55, 8.26], [3.85, 10.17, 10.89], [0.02, 4.13, 7.43], [2.19, 8.11, 1.16], [7.86, 8.96, 1.12], [5.25, 1.57, 6.95], [2.69, 0.08, 2.16], [2.42, 5.52, 7.31], [5.96, 10.14, 6.23], [2.35, 10.1, 7.74], [7.78, 1.26, 7.41], [1.07, 4.08, 10.06], [1.52, 0.76, 10.15], [0.03, 10.29, 1.36], [1.71, 2.61, 4.49], [4.01, 1.12, 9.0], [0.33, 4.74, 4.8], [3.63, 8.08, 3.9], [5.39, 5.88, 4.81], [8.61, 0.55, 1.34], [6.44, 2.29, 9.9], [5.94, 3.06, 5.11], [7.17, 7.75, 4.5], [7.27, 6.49, 9.82], [8.7, 3.1, 5.62], [2.56, 2.41, 7.29], [10.64, 8.32, 4.2], [10.85, 9.09, 7.48], [4.14, 1.95, 0.51], [3.69, 0.02, 5.42], [4.4, 6.26, 8.85], [3.57, 4.76, 2.91], [7.49, 10.87, 9.8], [8.72, 9.65, 3.7], [7.75, 8.14, 7.36], [0.0, 4.82, 2.01], [3.51, 4.38, 5.44], [10.23, 1.04, 3.95], [7.46, 0.97, 4.09], [5.49, 9.96, 8.74], [3.56, 3.62, 9.55], [10.88, 1.06, 6.9], [8.77, 10.25, 6.26], [1.27, 6.88, 9.67], [2.87, 5.74, 0.49], [4.4, 7.81, 6.54], [9.06, 8.54, 9.87], [9.33, 3.12, 10.67], [6.13, 4.19, 2.87], [5.63, 10.12, 3.66], [5.83, 0.27, 1.31], [9.88, 0.5, 9.47], [7.79, 5.68, 1.47], [5.42, 6.92, 2.01], [10.23, 7.38, 1.74]]}}, "density": {"method": "The volume that VASP's r²SCAN+rVV10 gave after the learned potential's quench.", "known_error": "It was 4% from the measured density (root mean square) in 45 oxide glasses and dense films.", "g_per_cm3": 8.4}, "thermal_conductivity": {"method": "Calculated by the harmonic theory of Allen and Feldman, in r²SCAN+rVV10 without spin, by our plane-wave PAW DFT code. That relaxed the cell's atoms again at its volume, to 0.003 eV/Å, and found its force constants by perturbation theory, at 500 eV and Γ. They were interpolated to 4×4×4 wavevectors, with the long-ranged forces of the Born charges. A mode's diffusivity sums its couplings to the others by the heat flux, and we gave that sum's delta function a Gaussian's standard deviation of 1.1 meV, which is four spacings of the lower half of the modes. The modes have Bose–Einstein statistics, and the structure is frozen at every temperature. Anharmonicity, the long free paths of sound waves, any electrons' heat and a film's interfaces are left out.", "known_error": "It usually reads low, and it failed its check on films. For about 55 bulk oxide glasses at room temperature, it gave a median 0.8 of the measured value, and 0.65 to 1.1 for eight in ten. About a quarter of those were measured as diffusivities, which we multiplied by our own heat capacities. For 19 oxide and nitride films the median was 0.8 too, but that range was 0.5 to 1.6, and it predicted the changes between one laboratory's films no better than assuming none. In–Zn and In–Ga–Zn oxides read 0.45 to 0.75, and no oxide of Hf or Zr could be checked. Other temperatures are nearly unchecked, and the cold values can be much lower still, as Si₃N₄'s was at 100 K.", "at_300_k_w_per_m_k": 0.763, "along_x_y_and_z_at_300_k_w_per_m_k": [0.775, 0.71, 0.804], "by_temperature_w_per_m_k": {"100 K": 0.386, "150 K": 0.521, "200 K": 0.627, "250 K": 0.706, "300 K": 0.763, "400 K": 0.836, "500 K": 0.877, "600 K": 0.902}}, "dielectric_response": {"method": "Perturbation theory in r²SCAN+rVV10 by our DFT code, on a shifted 2×2×2 mesh, with the ions' part from the harmonic modes at Γ. One soft mode can dominate that part in a cell.", "known_error": "These weren't themselves checked against measurements. In 356 oxide cells both constants were a median 2% above those of a method in VASP, whose static constant erred by about 25% against measured oxides. That one was 1.6 to 1.8 times too high for five of nine films with much La or Zr, and only 0.4 to 0.6 of the four highest measured constants, those of Nb₂O₅, SrTa₂O₆, LaLuO₃ and a bismuth borate.", "electronic_dielectric_constant": 4.08, "static_dielectric_constant": 17.3, "mean_born_charges_e": {"Al": 3.0, "Ba": 2.86, "Hf": 4.84, "O": -2.41}}, "run_times": ["r²SCAN+rVV10 relaxation, perturbation theory with a field and Allen–Feldman sums in our DFT code (102 atoms): 792 s on 16 vCPUs (AMD EPYC)."]}